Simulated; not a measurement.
{"material": "amorphous SiO₂/largely crystalline HfO₂ with an oxide layer of 50% Al and 50% P", "family": "dipole layers between amorphous silica and largely crystalline hafnia", "design": {"dopant": "P", "codopant": "Al", "share": 50}, "added_cations_1e14_per_cm2": {"Al": 3.63, "P": 3.63}, "method": "Learned potentials made this structure. NEP89 quenched the two films, and PET-MAD relaxed them, and then, with every mass set to 25 u, melted the middle of the stack at 5000 K, held it at 3200 K for 4.5 ps, cooled it to 1400 K in 9 ps and then to 100 K, and relaxed it. r²SCAN at 500 eV (PAW, Γ point, dipole correction) then relaxed it for up to 12 steps, towards 0.12 eV/Å. Atoms tagged 0 stayed where the potentials put them, and those tagged 2 moved as one body. The undoped stacks' and crystalline oxides' values were calculated beforehand in the DFT code, with the same PAW files. A threshold shift is the vacuum step of a blank, which is the same stack with a layer of HfO₂, less this stack's. In trials with P alone, no chain of bonds joined the silica to the hafnia in 3 of 16 cells. The shift of such a cell is that of two separate faces with the oxide between them, and not of a bonded gate stack.", "check_against_measurements": "This method missed its check: for six elements, differences between mean shifts were 0.32 V off, where 0.25 was allowed and predicting no change gives 0.44. That supports a large change's direction, and not its size. The other quantities are unchecked. Measured with Al alone, in other stacks: +40 mV for each 10¹⁴/cm² (Suarez-Segovia et al., IEEE Electron Device Letters), and +0.12 V for 0.56 nm of its oxide (Zheng et al., IEEE Transactions on Electron Devices, 2022). No measured shift was compared for P.", "limits": "There is no silicon channel, gate metal or fixed charge, and the layer was put at the interface by hand. The potentials have no explicit long-range electrostatics. PET-MAD's energies favour large dipoles more than r²SCAN's do, so it probably exaggerates differences between layers. The slab's free faces can set its gap. The melt's height is fixed by an assumed volume for each oxide, which the added thickness mostly repeats.", "note": "This is one small glass. Its step scatters from glass to glass by 0.6 to 1.2 V, depending on the layer, so only the mean of many is a prediction. A state's shares are as the DFT code divides it among the atoms, and another division would give other shares.", "zero_of_the_shifts": "The blank only adds HfO₂ to HfO₂, which should shift nothing, yet its vacuum step lies 0.26 ± 0.05 V from that of the stack with no layer, for an unknown cause. So the zero of these shifts is unsure by about that much, and those from the blank were mostly more negative than the measured ones. This layer's mean shift is negative from the blank and positive from the stack with no layer, so the calculation doesn't show which way it moves a threshold.", "threshold_shift_of_all_cells_V": {"mean": -0.025, "standard_error": 0.11, "cells": 124, "mean_from_the_stack_with_no_layer": 0.246}, "r2SCAN": {"vacuum_step_hafnia_less_silica_eV": -2.719, "slab_gap_eV": 3.531, "highest_filled_state_shares": {"O": 0.95, "Si": 0.0, "Hf": 0.01, "Al": 0.0, "P": 0.04}, "lowest_empty_state_shares": {"O": 0.39, "Si": 0.0, "Hf": 0.61, "Al": 0.0, "P": 0.0}, "threshold_shift_V": 1.059, "largest_force_left_eV_per_angstrom": 0.21, "dopants": {"Al": {"effective_coordination_number": 4.16, "oxygen_bond_angstrom": 1.791, "share_of_its_oxygens_on_Si": 0.06, "share_of_its_oxygens_on_Hf": 0.53}, "P": {"effective_coordination_number": 3.92, "oxygen_bond_angstrom": 1.536, "share_of_its_oxygens_on_Si": 0.06, "share_of_its_oxygens_on_Hf": 0.44}}, "Si_O_Si_bridges": 47, "oxygens_on_one_Si": 2, "O_O_bonds": 0}, "structure_from_the_learned_potentials": {"cell_angstrom": [10.5, 10.5, 29.0], "elements": "O O O O O O Si O O O O Si O Si O O O O O O Si Si O O O Si O O Si Si O O Si O O O Si Si O O O Si O Si O Si O O O O O Si Si Si O O Si Si O Si O Si O Si O O O Si O O O Si O Hf Hf O O Hf O Hf Hf O O Hf O O Hf O O O O O Hf Hf Hf O O O O O O Hf O Hf O O O Hf O Hf O Hf Hf Hf O O Hf O O O O O O Hf O O O O O O O O Hf O O O Hf Hf O O Hf Hf O O O Al P P Al O O P P Al O O O O O O O O Al O O O O O", "tags": "011100101001001010101011100101000010110010110100011001110010010011011101122211221122222221111111222122221222111221111121211112221121122121222111111111111111111111111111", "positions_angstrom": [[5.513, 0.102, 5.326], [9.745, 0.702, 9.693], [10.32, 6.612, 12.087], [6.33, 7.237, 10.13], [1.048, 9.253, 6.089], [4.401, 6.578, 8.214], [4.309, 3.655, 9.45], [0.268, 1.223, 5.284], [5.717, 1.204, 12.332], [9.171, 1.807, 7.271], [7.974, 6.078, 5.156], [4.462, 2.191, 12.031], [6.774, 4.021, 6.135], [9.333, 6.546, 7.898], [8.127, 0.496, 11.791], [2.059, 8.61, 8.403], [9.649, 9.007, 11.242], [5.366, 3.629, 8.216], [9.661, 6.561, 9.499], [2.837, 3.448, 8.776], [5.122, 7.687, 9.159], [8.251, 4.642, 5.935], [4.317, 4.962, 10.434], [7.916, 7.315, 12.359], [4.512, 3.701, 12.675], [6.03, 10.327, 8.34], [4.247, 4.987, 6.172], [6.374, 0.19, 9.868], [10.263, 1.562, 8.423], [2.431, 8.735, 9.95], [8.074, 7.434, 7.343], [4.642, 2.486, 5.917], [9.298, 1.867, 5.651], [9.106, 3.44, 5.213], [0.354, 0.667, 12.119], [2.879, 0.58, 5.825], [6.567, 0.098, 11.498], [9.388, 7.908, 12.417], [4.71, 0.629, 7.799], [7.489, 8.835, 5.23], [3.126, 1.319, 12.469], [4.408, 0.924, 6.209], [1.527, 7.578, 10.583], [1.842, 1.005, 11.516], [7.22, 0.104, 7.286], [4.355, 5.255, 12.065], [5.75, 8.758, 8.103], [9.016, 5.047, 7.324], [2.831, 7.26, 6.269], [1.642, 2.436, 10.811], [2.18, 10.215, 10.565], [1.318, 0.357, 6.205], [1.547, 7.996, 6.995], [1.464, 3.542, 9.665], [3.109, 6.102, 12.603], [1.14, 4.994, 10.3], [7.268, 7.373, 5.91], [4.265, 6.544, 6.592], [6.139, 9.099, 11.953], [5.257, 3.793, 6.604], [1.049, 0.831, 7.742], [6.444, 7.495, 11.754], [5.643, 7.14, 5.95], [7.098, 10.354, 5.674], [4.544, 2.381, 10.416], [4.004, 8.391, 10.108], [0.276, 7.023, 7.278], [9.594, 0.131, 11.216], [5.611, 6.253, 12.362], [0.184, 3.073, 8.822], [8.124, 0.929, 5.012], [0.414, 6.413, 10.573], [1.023, 1.706, 17.677], [0.444, 1.773, 23.557], [0.445, 7.028, 23.555], [5.697, 2.926, 23.978], [8.936, 4.611, 20.333], [5.632, 4.799, 16.729], [9.198, 8.177, 23.98], [9.195, 9.613, 22.451], [0.341, 0.833, 19.627], [8.029, 2.82, 17.582], [2.19, 8.175, 23.981], [7.444, 7.029, 23.56], [7.444, 0.524, 21.97], [3.944, 0.523, 21.968], [2.195, 4.362, 22.458], [5.695, 8.177, 23.988], [9.195, 5.735, 23.928], [5.726, 4.215, 20.428], [2.127, 1.906, 19.981], [8.229, 10.475, 17.89], [5.211, 8.326, 18.671], [9.581, 8.433, 18.398], [7.475, 3.245, 19.664], [0.299, 4.277, 18.459], [7.448, 3.25, 22.164], [3.945, 5.775, 21.973], [0.448, 5.766, 21.976], [9.423, 9.764, 20.258], [0.446, 3.24, 22.166], [3.944, 7.026, 23.56], [5.692, 0.486, 23.925], [2.194, 9.61, 22.45], [5.685, 6.911, 20.033], [0.444, 8.49, 22.157], [2.197, 5.733, 23.93], [5.696, 4.366, 22.454], [3.442, 7.404, 19.21], [3.76, 0.61, 19.807], [0.783, 10.07, 15.286], [5.694, 9.614, 22.456], [9.198, 4.364, 22.457], [7.657, 6.406, 19.874], [9.122, 6.352, 18.152], [9.362, 7.257, 20.372], [2.112, 3.394, 18.428], [5.553, 9.83, 20.229], [2.193, 2.922, 23.986], [4.985, 2.966, 16.144], [3.945, 3.248, 22.169], [4.01, 4.587, 18.2], [2.183, 4.787, 20.21], [4.111, 5.591, 19.879], [7.405, 8.369, 18.954], [9.194, 0.483, 23.924], [3.946, 8.497, 22.171], [0.444, 0.516, 21.972], [7.043, 4.934, 18.466], [6.431, 1.554, 19.163], [7.444, 5.776, 21.976], [4.957, 5.654, 15.082], [7.583, 10.457, 19.825], [9.195, 2.925, 23.983], [5.693, 5.735, 23.928], [1.058, 7.582, 14.661], [7.445, 1.78, 23.553], [0.234, 5.792, 19.795], [7.444, 8.497, 22.169], [2.193, 0.481, 23.922], [3.944, 1.776, 23.554], [8.882, 4.638, 17.077], [2.229, 9.822, 20.356], [7.406, 4.943, 15.895], [2.172, 3.933, 16.496], [2.144, 8.696, 18.919], [0.109, 8.692, 15.074], [4.962, 7.202, 15.364], [2.378, 6.508, 14.127], [10.279, 4.377, 15.705], [5.679, 0.716, 16.703], [1.185, 3.89, 15.318], [4.428, 1.637, 16.669], [7.192, 1.291, 17.448], [5.264, 7.081, 16.998], [3.26, 1.045, 15.911], [9.62, 8.729, 13.844], [0.928, 7.385, 18.809], [3.667, 9.692, 18.333], [0.684, 9.758, 18.363], [9.003, 1.766, 19.926], [1.067, 2.417, 14.89], [1.434, 1.078, 16.02], [9.816, 8.348, 16.335], [5.961, 8.078, 14.759], [1.73, 4.855, 14.294], [3.908, 1.902, 18.132], [3.47, 7.521, 15.162]]}, "structure_after_r2SCAN": {"cell_angstrom": [10.5, 10.5, 29.0], "elements": "O O O O O O Si O O O O Si O Si O O O O O O Si Si O O O Si O O Si Si O O Si O O O Si Si O O O Si O Si O Si O O O O O Si Si Si O O Si Si O Si O Si O Si O O O Si O O O Si O Hf Hf O O Hf O Hf Hf O O Hf O O Hf O O O O O Hf Hf Hf O O O O O O Hf O Hf O O O Hf O Hf O Hf Hf Hf O O Hf O O O O O O Hf O O O O O O O O Hf O O O Hf Hf O O Hf Hf O O O Al P P Al O O P P Al O O O O O O O O Al O O O O O", "tags": "011100101001001010101011100101000010110010110100011001110010010011011101122211221122222221111111222122221222111221111121211112221121122121222111111111111111111111111111", "positions_angstrom": [[5.513, 0.102, 5.326], [9.777, 0.625, 9.69], [10.301, 6.409, 12.004], [6.312, 7.158, 10.105], [1.048, 9.253, 6.089], [4.401, 6.578, 8.214], [4.314, 3.571, 9.438], [0.268, 1.223, 5.284], [5.737, 1.05, 12.317], [9.171, 1.807, 7.271], [7.974, 6.078, 5.156], [4.515, 2.045, 11.972], [6.774, 4.021, 6.135], [9.333, 6.546, 7.898], [8.157, 0.397, 11.786], [2.059, 8.61, 8.403], [9.666, 8.906, 11.398], [5.366, 3.629, 8.216], [9.669, 6.557, 9.488], [2.837, 3.448, 8.776], [5.12, 7.683, 9.146], [8.251, 4.642, 5.935], [4.34, 4.851, 10.446], [7.88, 7.126, 12.326], [4.71, 3.519, 12.623], [6.03, 10.327, 8.34], [4.247, 4.987, 6.172], [6.4, 0.119, 9.874], [10.263, 1.562, 8.423], [2.435, 8.707, 9.947], [8.074, 7.434, 7.343], [4.642, 2.486, 5.917], [9.298, 1.867, 5.651], [9.106, 3.44, 5.213], [0.372, 0.613, 12.108], [2.879, 0.58, 5.825], [6.61, -0.021, 11.484], [9.374, 7.664, 12.407], [4.71, 0.629, 7.799], [7.489, 8.835, 5.23], [3.152, 1.246, 12.44], [4.408, 0.924, 6.209], [1.534, 7.552, 10.604], [1.852, 0.967, 11.5], [7.22, 0.104, 7.286], [4.392, 5.05, 12.073], [5.75, 8.758, 8.103], [9.016, 5.047, 7.324], [2.831, 7.26, 6.269], [1.656, 2.417, 10.827], [2.178, 10.191, 10.538], [1.318, 0.357, 6.205], [1.547, 7.996, 6.995], [1.476, 3.508, 9.663], [3.05, 5.578, 12.756], [1.199, 4.982, 10.232], [7.268, 7.373, 5.91], [4.265, 6.544, 6.592], [6.189, 8.986, 11.975], [5.257, 3.793, 6.604], [1.049, 0.831, 7.742], [6.414, 7.379, 11.722], [5.643, 7.14, 5.95], [7.098, 10.354, 5.674], [4.545, 2.255, 10.358], [4.01, 8.37, 10.12], [0.276, 7.023, 7.278], [9.628, 0.035, 11.217], [5.493, 6.219, 12.364], [0.169, 3.056, 8.858], [8.124, 0.929, 5.012], [0.444, 6.365, 10.518], [1.24, 0.436, 17.681], [0.615, 0.395, 23.563], [0.615, 5.65, 23.561], [5.868, 1.548, 23.985], [9.105, 3.257, 20.326], [5.786, 3.599, 16.663], [9.369, 6.799, 23.986], [9.366, 8.235, 22.458], [0.52, -0.495, 19.659], [8.258, 1.502, 17.595], [2.36, 6.797, 23.988], [7.615, 5.651, 23.566], [7.615, -0.854, 21.977], [4.114, -0.855, 21.975], [2.365, 2.984, 22.465], [5.866, 6.799, 23.994], [9.366, 4.357, 23.935], [5.9, 2.857, 20.428], [2.307, 0.585, 19.994], [8.434, 9.155, 17.921], [5.363, 7.019, 18.789], [9.723, 7.137, 18.398], [7.643, 1.924, 19.641], [0.47, 2.983, 18.45], [7.619, 1.872, 22.17], [4.115, 4.397, 21.98], [0.618, 4.388, 21.982], [9.59, 8.418, 20.278], [0.617, 1.862, 22.172], [4.115, 5.648, 23.566], [5.862, -0.892, 23.932], [2.364, 8.233, 22.456], [5.852, 5.574, 20.108], [0.615, 7.112, 22.163], [2.368, 4.355, 23.936], [5.867, 2.988, 22.46], [3.587, 6.1, 19.317], [3.914, -0.702, 19.808], [1.018, 8.883, 15.452], [5.865, 8.236, 22.462], [9.369, 2.986, 22.464], [7.82, 5.075, 19.886], [9.271, 5.059, 18.148], [9.52, 5.9, 20.408], [2.292, 2.111, 18.413], [5.72, 8.528, 20.266], [2.363, 1.544, 23.993], [5.133, 1.756, 16.133], [4.116, 1.871, 22.175], [4.179, 3.28, 18.207], [2.355, 3.449, 20.218], [4.277, 4.263, 19.884], [7.555, 7.053, 18.996], [9.364, -0.895, 23.93], [4.116, 7.119, 22.177], [0.615, -0.862, 21.978], [7.2, 3.618, 18.445], [6.627, 0.221, 19.146], [7.614, 4.398, 21.982], [5.163, 4.652, 15.087], [7.761, 9.137, 19.84], [9.366, 1.547, 23.99], [5.863, 4.357, 23.934], [0.926, 6.483, 14.597], [7.616, 0.402, 23.559], [0.402, 4.472, 19.798], [7.614, 7.119, 22.175], [2.364, -0.897, 23.928], [4.114, 0.398, 23.561], [9.04, 3.345, 17.063], [2.391, 8.492, 20.369], [7.565, 3.613, 15.869], [2.332, 2.73, 16.494], [2.304, 7.372, 18.919], [0.146, 7.668, 15.12], [4.82, 6.075, 15.636], [2.294, 5.436, 14.278], [10.442, 3.123, 15.692], [5.91, -0.485, 16.658], [1.364, 2.687, 15.3], [4.645, 0.4, 16.656], [7.423, -0.026, 17.438], [5.356, 5.748, 17.178], [3.482, -0.191, 15.888], [9.676, 8.109, 13.974], [1.079, 6.068, 18.805], [3.835, 8.373, 18.357], [0.846, 8.449, 18.403], [9.175, 0.421, 19.958], [1.293, 1.214, 14.874], [1.682, -0.101, 16.025], [9.841, 7.236, 16.346], [5.503, 7.279, 15.167], [1.864, 3.701, 14.286], [4.119, 0.603, 18.13], [3.269, 6.066, 15.666]]}, "run_times": ["melt and quench of 2 cells with the learned potential PET-MAD, 64 runs (168 atoms): 2,604 to 7,128 s each on 4 vCPUs (AMD EPYC, Intel Xeon).", "r²SCAN relaxation, 127 runs (168 atoms): 114 to 1,436 s each on 16 vCPUs (AMD EPYC, Intel Xeon).", "HSE06 single point, 4 runs (168 atoms): 409 to 771 s each on 16 vCPUs (AMD EPYC, Intel Xeon)."]}